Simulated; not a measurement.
{"formula": "TbScO3", "space_group": "Pnma", "property": "relaxed structure and ground state", "method": {"name": "r²SCAN", "program": "our DFT code", "in_general": "The crystal is relaxed with density functional theory in our DFT code, a plane-wave PAW code, using r²SCAN, a meta-GGA functional, with spin. DFT starts from a learned potential's guess (PET-MAD or PET-OMat) where that lies near the starting structure, and from the starting structure too where the guess goes far. A few collinear magnetic orders are tried wherever a moment survives, and the relaxation keeps the starting symmetry unless such an order lowers it. All this is at 0 K, for perfectly ordered crystals, without zero-point energy, spin–orbit coupling, a Hubbard U or long-range dispersion forces.", "caveats": ["Holding 4f in the core leaves false steps in formation energy. Beyond La's own error against measurement, our sesquioxides in plain r²SCAN are bound too weakly by 0.4 eV for each Pr, 0.25 for Nd and 0.1 for Sm, and too strongly by up to 0.1 for Tb to Er and 0.2 for Tm.", "The steps are smaller in alloys. The energy above competing phases mostly cancels these steps. A frozen 4f shell overstates the lanthanides' contraction. In our r²SCAN tests against measured cells, insulators' volumes were typically 2% too large with Pr or Nd and 1 to 2% too small with Dy to Tm, against 0.5% too large with Y, La or Lu.", "Tb's filled 4f level can really lie above the anions' bands, and narrow the gap greatly. Tb₂O₃'s measured optical gap is 3.8 eV (quoted by Gillen et al., arXiv:1208.0503), while in our test HSE06 gave 5.1 with that shell frozen.", "Our PAW files hold the 4f electrons of Tb in the core, as those of a trivalent ion, so its 4f moments and levels are left out unless a method treats that shell by name."]}, "notes": ["Tb is calculated as trivalent, with its 4f electrons held in the core, so their moment and levels are left out. Its PAW file is pslibrary's, regenerated by Quantum ESPRESSO 7.5's atomic code with an added f projector that was set by agreement with VASP.", "Holding 4f in the core leaves false steps in formation energy. Beyond La's own error against measurement, our sesquioxides in plain r²SCAN are bound too weakly by 0.4 eV for each Pr, 0.25 for Nd and 0.1 for Sm, and too strongly by up to 0.1 for Tb to Er and 0.2 for Tm. Gd's and Lu's, with 4f in the valence, are 0.15 and 0.2 too weak on that scale. The steps are smaller in alloys. The energy above competing phases mostly cancels these steps. A frozen 4f shell overstates the lanthanides' contraction. In our r²SCAN tests against measured cells, insulators' volumes were typically 2% too large with Pr or Nd and 1 to 2% too small with Dy to Tm, against 0.5% too large with Y, La or Lu. Tb's filled 4f level can really lie above the anions' bands, and narrow the gap greatly. Tb₂O₃'s measured optical gap is 3.8 eV (quoted by Gillen et al., arXiv:1208.0503), while in our test HSE06 gave 5.1 with that shell frozen."], "structure": {"cell": {"a": 5.726, "b": 7.915, "c": 5.434}, "sites": [["Tb", "4c", 0.063, 0.25, 0.4802], ["Sc", "4a", 0, 0, 0], ["O", "4c", 0.4464, 0.25, 0.627], ["O", "8d", 0.1945, 0.5664, 0.6919]], "relaxed_in": "r²SCAN", "starting_structure": "a measured one from the Crystallography Open Database", "before_relaxation": {"space_group": "Pnma", "cell": {"a": 5.729, "b": 7.917, "c": 5.465}, "sites": [["Tb", "4c", 0.0595, 0.25, 0.4836], ["Sc", "4a", 0, 0, 0], ["O", "4c", 0.4449, 0.25, 0.6202], ["O", "8d", 0.2007, 0.5564, 0.6918]]}}, "values": {"volume_Å3_per_atom": 12.31, "density_g_per_cm3": 6.79, "band_gap_eV": 5.07, "least_direct_gap_eV": 5.07, "magnetic_order_without_4f_moments": "none"}, "measured": ["Measured at an unlisted temperature: a = 5.729 Å, b = 7.917 Å and c = 5.465 Å (Liferovich and Mitchell, Journal of Solid State Chemistry 177, 2188, 2004; COD 1534045). The relaxed volume is 0.6% smaller. In the measured cell, the relaxed fractional coordinates put every atom within 0.09 Å of its measured place."], "notes_on_the_results": {"notes": ["Relaxed TbScO₃: space group Pnma, 20 atoms in the primitive cell, 12.31 Å³ per atom, 6.79 g/cm³", "Neighbours: Tb has 8 O (6 at 2.24 to 2.55 and 2 at 2.86 Å) [1 more O at 3.37 Å]. Sc has 6 O (2 at 2.08, 2 at 2.10 and 2 at 2.12 Å) [ScO₆ octahedron]. O1 has 2 Sc at 2.12 Å and 2 Tb at 2.24 and 2.34 Å. O2 has 2 Sc at 2.08 and 2.10 Å and 3 Tb (1 at 2.27, 1 at 2.55 and 1 at 2.86 Å). The shortest Tb–Sc distance is 3.19 Å, Tb–Tb 3.80 Å and Sc–Sc 3.95 Å.", "Formation energy: −3.867 eV per atom, from hcp Tb (space group P6_3/mmc; taken without spin, though weak 5d moments would lower it by about 20 meV per atom), hcp Sc (space group P6_3/mmc, ferromagnetic in r²SCAN, unlike the real metal; the moments lower it by about 40 meV per atom) and O₂ molecules.", "Magnetism: no moments survive from a start with parallel spins. Tb's 4f moment is left out, since its 4f electrons are held in the core.", "Band gap (r²SCAN): 5.07 eV, direct, at Γ."]}, "run_times": {"this_calculation": ["Our DFT code, r²SCAN single point, 2 runs (20 atoms): 18 s (150 k-points) and 19 s (36 k-points, spin-polarised) on 4 vCPUs (AMD EPYC).", "Our DFT code, r²SCAN relaxation (20 atoms, 36 k-points, 6 steps): 21 s on 4 vCPUs (AMD EPYC).", "Our DFT code, r²SCAN single point with band energies (20 atoms, 36 k-points, bands at 70 k-points): 13 s on 16 vCPUs (AMD EPYC).", "Our DFT code, r²SCAN single point with band energies (20 atoms, 36 k-points, bands at 4 k-points): 13 s on 4 vCPUs (AMD EPYC).", "Together these used 8.2 vCPU-minutes."]}}